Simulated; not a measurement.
{"what": "The passage of one Co atom through monolayer 1H-MoTe₂ with two Te vacancies, one in each face and as close as they can be.", "series": ["Metals through monolayer 1H-MoTe₂ with two Te vacancies, one in each face and as close as they can be (the metal changes)", "Co through openings in monolayer 1H-MoTe₂ (the opening changes)", "Co through sheets with two chalcogen vacancies, one in each face and as close as they can be (the sheet changes)"], "method": "Plane-wave PAW DFT in our DFT code, with a smooth cutoff about 510 eV, Gaussian smearing of 0.01 eV, a dipole correction and a search for lower electronic states at each minimum and top. Structures, and every value that names no other method, are from r²SCAN+rVV10 on Γ alone, at its own lattice constant. The values of HSE06+rVV10, rev-vdW-DF2, RPBE are single points at those structures, and not their own minima or saddles. HSE06's rVV10 has our DFT code's own fitted damping. RPBE has no dispersion. Each value under energies includes the change that r²SCAN+rVV10 gave on a Γ-centred 3×3 k-mesh. The periodic cell is neutral, with one guest, and the sheet free-standing, with no substrate, metal film or field. Energies are static, with no zero-point or thermal terms, and with collinear spin and no spin–orbit coupling.", "search": "The learned potential PET-MAD-S 1.6 proposed the structures: it dropped the atom on up to ten spots of each face (or of one, where they're alike) and put it at 16 random places in the sheet, all within 2.6 Å of the defect's middle. The minima and tops given here were then relaxed in r²SCAN+rVV10, with every atom free and the cell fixed, the tops by a climbing elastic band. The atom was also dropped into the widest channel, and straight over the potential's best landing, in r²SCAN+rVV10 itself. The path is the lowest over all those hops, which may be joined through copies by symmetry. Hops that looked far lower than the highest weren't climbed. No path was tried on which the atom stays behind in place of one of the sheet's, so a lower route may exist. The landings and the path were chosen on the coarser k-mesh. In choosing the deepest minimum, one more within 0.15 eV of the lowest was also compared on the finer one.", "lab_check": "The barriers are unchecked, as we found no measured one for a metal's passage through a known opening. Against related measurements, mostly on supported sheets or bulk crystals, r²SCAN+rVV10 missed two of our marks. Taking a top under the free atom's energy plus 0.3 eV as passable, it gave 4 of 5 reported outcomes (3 of them inferred with DFT's help), but not the only one that was blocked, Au at bilayer silica. For K on graphene it gave a binding 46% (0.46 eV) stronger, and a height just over 7% lower, than those on graphite, against marks of 25% and 7%. It met our marks on 6 bond lengths in graphene's holes (1.2% off on average; 4 are EXAFS fits of N-doped carbon powders) and on adatoms' sites and magnetism (5 of 6 right, but not Co's site).", "known_errors": "The search can miss a lower path or minimum. A second one, with other random starts and twice the effort, moved 5 of 58 random cases' barriers by over 0.1 eV: one down by 0.4 eV (53%), and four up by 8 to 14%. Another learned potential led DFT to a barrier over 0.1 eV lower in 2 of 27 (by 4 to 5%), and to such a deeper minimum in 1 of 28 (by 7% of its binding). Cells about twice as large moved 10 barriers by 0.05 eV on average (1.5% of their mean, but 45% of the smallest), and their binding energies by up to 7%, though the cases that depend most on the k-mesh weren't among them. In 4 cases VASP, on the same structures, differed by up to 0.02 eV in the barrier (at most 8%) and up to 0.13 eV in the binding energy (29% of that one).", "definitions": "A minimum counts if the guest has pulled none of the sheet's atoms from its place and lies within 3.4 Å of the defect's axis, or else only where no other was found. A landing is the lowest such one that an atom dropped from that side relaxed into, which can lie within the sheet, or at which the proposed paths stopped at over 2.3 Å from the middle on that side, if the way from there has the same top. A barrier is the path's top over that landing, so it leaves out the energy to get away again afterwards. The binding energy is the free atom's and the empty sheet's, less that of the deepest minimum that counts, which needn't lie on the path. A height is over the sheet's middle plane, as that lies about the atom. The solid metal is hcp Co.", "empty_sheet": {"cell": "Mo21Te40", "unstrained_lattice_constant_A": 3.54, "faces_are_alike": true, "widest_straight_channel_radius_to_the_nuclei_A": 1.87, "cell_moment_muB": {"r²SCAN+rVV10": 0.0, "HSE06+rVV10": 0.0, "rev-vdW-DF2": 0.0, "RPBE": 0.0}, "highest_filled_and_lowest_empty_level_from_the_upper_vacuum_eV": {"r²SCAN+rVV10": [-5.1, -4.03], "HSE06+rVV10": [-5.35, -3.89]}, "about": "This is the lowest form that was found from starts near the plain cut. One whose atoms have hopped to other sites could be lower.", "largest_move_as_the_opening_relaxed_A": 0.45}, "free_atom_moment_muB": {"r²SCAN+rVV10": 3.0, "HSE06+rVV10": 3.0, "rev-vdW-DF2": 3.0, "RPBE": 3.0}, "outcome": "In r²SCAN+rVV10 the cell's moment is 3 μB at the upper landing and 1 at the top, so the barrier assumes that the spin changes freely on the way. In r²SCAN+rVV10 the opening holds the atom 1.5 eV more tightly than the perfect sheet does, so getting away costs more than passing.", "energies": {"barrier_from_above_eV": {"r²SCAN+rVV10": 0.47, "HSE06+rVV10": 0.89, "rev-vdW-DF2": 0.1, "RPBE": 0.24}, "binding_energy_eV": {"r²SCAN+rVV10": 3.57, "HSE06+rVV10": 3.2, "rev-vdW-DF2": 3.57, "RPBE": 2.83}, "top_over_the_free_atom_eV": {"r²SCAN+rVV10": -3.1, "HSE06+rVV10": -2.31, "rev-vdW-DF2": -3.47, "RPBE": -2.59}, "deepest_minimum_over_the_solid_metal_eV": {"r²SCAN+rVV10": 1.33}, "top_over_the_solid_metal_eV": {"r²SCAN+rVV10": 1.8}, "deepest_minimum_over_an_adatom_on_the_perfect_sheet_eV": {"r²SCAN+rVV10": -1.54, "HSE06+rVV10": -1.96, "rev-vdW-DF2": -1.21, "RPBE": -1.2}, "top_over_an_adatom_on_the_perfect_sheet_eV": {"r²SCAN+rVV10": -1.07, "HSE06+rVV10": -1.07, "rev-vdW-DF2": -1.11, "RPBE": -0.96}}, "agreement": {"barrier_from_above": "The 4 functionals span 0.79 eV (168% of r²SCAN+rVV10's value), and agree on the sign.", "binding_energy": "The 4 functionals span 0.74 eV (21% of r²SCAN+rVV10's value), and agree on the sign.", "top_over_the_free_atom": "The 4 functionals span 1.16 eV (37% of r²SCAN+rVV10's value), and agree on the sign."}, "landing_from_above": {"height_A": 1.85, "nearest_neighbours_A": {"Mo": [2.52, 2.52, 2.57]}, "guest_hirshfeld_moment_muB": 2.04, "guest_bader_charge_e": 0.15, "largest_move_of_a_sheet_atom_A": 0.22, "cell_moment_muB": {"r²SCAN+rVV10": 3.0, "HSE06+rVV10": 3.0, "rev-vdW-DF2": 1.0, "RPBE": 1.0}, "highest_filled_and_lowest_empty_level_from_the_upper_vacuum_eV": {"r²SCAN+rVV10": [-4.61, -4.02], "HSE06+rVV10": [-5.02, -3.86]}}, "top_of_the_path": {"height_A": 0.96, "nearest_neighbours_A": {"Mo": [2.32, 2.34, 2.35]}, "guest_hirshfeld_moment_muB": 1.62, "guest_bader_charge_e": -0.26, "sheet_bonds_opened": ["Mo–Mo from 2.76 to 3.85 Å", "Mo–Mo from 2.76 to 3.90 Å"], "largest_move_of_a_sheet_atom_A": 0.8, "cell_moment_muB": {"r²SCAN+rVV10": 1.0, "HSE06+rVV10": 1.0, "rev-vdW-DF2": 1.0, "RPBE": 1.0}, "highest_filled_and_lowest_empty_level_from_the_upper_vacuum_eV": {"r²SCAN+rVV10": [-4.87, -4.52], "HSE06+rVV10": [-5.22, -4.46]}, "energy_of_bending_the_sheet_alone_eV": 1.77}, "path": {"about": "From above to below, in r²SCAN+rVV10, without the finer mesh. Energies count from the landing from above, and the images' include the smearing's entropy.", "steps": [{"minimum_eV": 0.0, "height_A": 1.85, "nearest_neighbours_A": {"Mo": [2.52, 2.52, 2.57]}}, {"hop": "climbed", "top_eV": 0.44, "images_height_A": [1.85, 1.27, 1.09, 0.96, -0.42, -1.33, -1.85], "images_eV": [0.0, 0.35, 0.38, 0.44, 0.09, 0.39, 0.0], "images_cell_moment_muB": [3.0, 3.0, 1.0, 1.0, 1.0, 1.0, 3.0], "its_dips_relaxed": [{"minimum_eV": 0.09, "height_A": -0.44, "nearest_neighbours_A": {"Mo": [2.25, 2.25, 2.25]}}]}, {"minimum_eV": 0.0, "height_A": -1.85, "nearest_neighbours_A": {"Mo": [2.52, 2.52, 2.57]}}], "crosses_this_far_from_the_axis_A": 0.0}, "structures": {"about": "Cartesian positions in Å, from r²SCAN+rVV10, of the guest and of 24 of the sheet's atoms about its way.", "cell": [[15.928, 3.065, 0.0], [-10.619, 12.261, 0.0], [0.0, 0.0, 18.0]], "empty": ["Mo -1.38 0.81 0.00", "Mo -3.51 4.02 0.00", "Te -1.70 2.90 1.77", "Te -1.70 2.90 -1.77", "Mo 3.48 -2.01 0.00", "Mo 1.39 0.79 0.00", "Te 3.36 0.02 1.77", "Te 3.36 0.02 -1.77", "Mo 0.00 4.02 0.00", "Te 1.70 2.88 1.77", "Te 1.70 2.88 -1.77", "Mo 5.24 1.03 0.00", "Mo 3.51 4.01 0.00", "Mo -1.73 -5.05 0.00", "Mo -3.48 -2.01 0.00", "Te -1.66 -2.92 1.77", "Te -1.66 -2.92 -1.77", "Mo -5.23 1.04 0.00", "Te -3.35 0.03 1.77", "Te -3.35 0.03 -1.77", "Mo 1.72 -5.05 0.00", "Mo -0.01 -1.60 0.00", "Te 1.65 -2.91 1.77", "Te 1.65 -2.91 -1.77"], "landing_from_above": ["Co 0.19 -0.11 1.85", "Mo -1.38 0.80 0.03", "Mo -3.48 4.01 0.01", "Te -1.67 2.91 1.78", "Te -1.67 2.90 -1.77", "Mo 3.51 -2.03 0.00", "Mo 1.47 0.99 -0.01", "Te 3.35 0.02 1.76", "Te 3.37 0.03 -1.76", "Mo 0.02 4.07 0.00", "Te 1.74 3.00 1.78", "Te 1.74 3.02 -1.81", "Mo 5.24 1.04 0.00", "Mo 3.54 4.06 -0.01", "Mo -1.76 -5.09 -0.01", "Mo -3.52 -2.05 0.00", "Te -1.74 -3.01 1.79", "Te -1.76 -3.01 -1.82", "Mo -5.21 1.02 0.01", "Te -3.35 -0.01 1.78", "Te -3.34 0.00 -1.76", "Mo 1.71 -5.06 0.00", "Mo -0.14 -1.77 -0.01", "Te 1.65 -2.91 1.76", "Te 1.65 -2.93 -1.76"], "top_of_the_path": ["Co 0.04 -0.26 0.97", "Mo -1.60 1.10 0.06", "Mo -3.47 4.09 0.00", "Te -1.72 3.05 1.86", "Te -1.70 3.02 -1.84", "Mo 3.38 -2.02 0.01", "Mo 1.65 1.15 0.04", "Te 3.38 0.03 1.81", "Te 3.36 0.03 -1.78", "Mo 0.00 4.03 0.01", "Te 1.74 3.08 1.86", "Te 1.72 3.06 -1.84", "Mo 5.24 0.97 0.00", "Mo 3.47 4.12 -0.01", "Mo -1.87 -5.07 -0.01", "Mo -3.39 -1.99 0.01", "Te -1.75 -3.09 1.88", "Te -1.77 -3.07 -1.90", "Mo -5.24 0.98 0.00", "Te -3.39 0.04 1.81", "Te -3.35 0.04 -1.77", "Mo 1.85 -5.06 -0.02", "Mo 0.02 -2.39 -0.01", "Te 1.77 -3.10 1.89", "Te 1.78 -3.08 -1.91"]}, "run_times": ["relaxation with r²SCAN+rVV10 in our DFT code (3 atoms): 9 s on 8 vCPUs (AMD EPYC).", "starting structures, relaxed by the learned potential PET-MAD-S 1.6 (61 atoms): 36 s on 4 vCPUs (AMD EPYC).", "r²SCAN+rVV10 relaxations in our DFT code, with searches for lower electronic states, 20 runs (61 to 62 atoms): 117 to 2,071 s each on 16 vCPUs (AMD EPYC, Intel Xeon).", "a search for resting places and paths, by the learned potential PET-MAD-S 1.6 (62 atoms): 138 s on 8 vCPUs (AMD EPYC).", "r²SCAN+rVV10 climbing elastic band in our DFT code, with a search for lower electronic states at its top (62 atoms): 5,617 s on 16 vCPUs (Intel Xeon).", "single points in our DFT code, with searches for lower electronic states, by r²SCAN+rVV10, rev-vdW-DF2, RPBE, 5 runs (1 to 62 atoms): 174 to 2,391 s each on 16 vCPUs (AMD EPYC).", "HSE06+rVV10 single point in our DFT code, started from r²SCAN+rVV10's, with searches for lower electronic states, 3 runs (1 to 62 atoms): 36 to 160 s each on one H200.", "single points in our DFT code, with searches for lower electronic states, by r²SCAN+rVV10 (61 atoms): 596 s on 16 vCPUs (AMD EPYC).", "HSE06+rVV10 single point in our DFT code, started from r²SCAN+rVV10's, with searches for lower electronic states (61 atoms): 1,788 s on 16 vCPUs (AMD EPYC).", "r²SCAN+rVV10 relaxation of the solid metal in our DFT code (2 atoms): 12 s on 8 vCPUs (AMD EPYC)."]}